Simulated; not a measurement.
{"formula": "Hf4RhIn", "space_group": "P4/mmm", "property": "relaxed structure and formation energy", "method": {"name": "r²SCAN", "program": "dft", "known_error": "On alloys and other crystals with few anions or none in our tests, it missed measured formation enthalpies by 0.05 eV per atom and volumes by 1.5% on average. Its competing phases and elements may have used one too. Put on one zero, their energies agreed within 0.13 meV per atom in nine of ten, but about one magnetic run in fifty ended in another state."}, "notes": ["A learned potential took the relaxation's first steps, and DFT finished it. No distortion of lower symmetry was looked for, except any that an order of spins or orbitals brings, so the crystal may be unstable against one.", "The values with spin–orbit coupling rest on a further run, with no atom moved. All the others leave it out.", "The hull is built from a list of measured and predicted phases of these elements, in the same method. Most of those were relaxed by a learned potential and then loosely by DFT, which in a few left the potential's cell as it was.", "In our tests the cohesive energies of 22 transition metals missed by 0.4 eV per atom on average, and a compound carries its elements' errors in proportion.", "The states at the Fermi level are averaged over about 0.1 eV.", "A label such as Hf1 counts that element's sites, in the structure's order.", "The formation energy is relative to hcp Hf, fcc Rh and tetragonal In.", "Our list of phases has no other structure of this formula, so none was compared."], "values": {"formation_energy_eV_per_atom": -0.441, "energy_above_hull_meV_per_atom": 0, "cohesive_energy_eV_per_atom": 5.99, "band_gap_eV": 0.0, "states_at_fermi_level_per_eV_per_atom": 0.57, "unenhanced_sommerfeld_coefficient_mJ_per_K2_per_mol_of_atoms": 1.33, "density_g_per_cm3": 12.65, "volume_Å3_per_atom": 20.38, "magnetic_order": "none", "formation_energy_with_spin_orbit_eV_per_atom": -0.444, "band_gap_with_spin_orbit_eV": 0.0, "states_at_fermi_level_with_spin_orbit_per_eV_per_atom": 0.57, "dimensions_of_bonding": 3, "is_polar": false, "nearest_neighbours_Å": {"Hf–Rh": 2.82, "Hf–Hf": 3.07, "Hf–In": 3.12}, "neighbours": {"Hf1": "8 Hf (4 at 3.07 and 4 at 3.25 Å) and 4 In at 3.12 Å", "Hf2": "4 Rh at 2.82 Å and 9 Hf (4 at 3.07, 4 at 3.25 and 1 at 3.29 Å)", "Rh": "8 Hf at 2.82 Å and 4 Rh at 3.25 Å", "In": "8 Hf at 3.12 Å and 4 In at 3.25 Å [cuboctahedron]"}, "lowest_mixture_of_other_formulas": [{"formula": "Hf3In", "space_group": "I4/mmm", "share_of_atoms": 0.667, "formation_energy_eV_per_atom": -0.185, "structure_is_by_analogy": true}, {"formula": "HfRh", "space_group": "Cmcm", "share_of_atoms": 0.333, "formation_energy_eV_per_atom": -0.946, "structure_is_by_analogy": true}], "energy_above_that_mixture_meV_per_atom": -2}, "structure": {"cell": {"a": 3.248, "c": 11.594}, "sites": [["Hf", "2g", 0, 0, 0.3181], ["Hf", "2h", 0.5, 0.5, 0.1418], ["Rh", "1a", 0, 0, 0], ["In", "1d", 0.5, 0.5, 0.5]], "relaxed_in": "r²SCAN", "before_relaxation": {"source": "a guess, made by putting other elements into another crystal's structure, and relaxing or resizing it with learned potentials", "space_group": "P4/mmm", "cell": {"a": 3.212, "c": 11.858}, "sites": [["Hf", "2g", 0, 0, 0.3164], ["Hf", "2h", 0.5, 0.5, 0.141], ["Rh", "1a", 0, 0, 0], ["In", "1d", 0.5, 0.5, 0.5]]}}, "notes_on_the_results": {"notes": ["The relaxed crystal is itself among the listed phases, one built by analogy with a form of Hf₄CuIn.", "No lower state came from starting with parallel or opposed spins. The first, coarse run had moments, which died in the relaxation."]}, "run_times": {"relaxation_and_ground_state": ["The learned potential PET-MAD, first guess at the structure, which DFT may not use (6 atoms): 13 s on 4 vCPUs (Intel Xeon).", "r²SCAN single point, 10 runs: from 9 s (6 atoms, 256 k-points, light settings) to 50 s (12 atoms, 128 k-points, spin-polarised, light settings) on 4 vCPUs (AMD EPYC), summing to 4.2 min.", "r²SCAN relaxation, 2 runs (6 atoms, 288 k-points, spin-polarised, 6 steps): 14 to 24 s each on 16 vCPUs (AMD EPYC).", "r²SCAN single point with band energies (6 atoms, 392 k-points, bands at 164 k-points): 35 s on 4 vCPUs (AMD EPYC).", "r²SCAN single point with density of states (6 atoms, 243 k-points, 1,944-point k-mesh for the density of states): 17 s on 4 vCPUs (AMD EPYC).", "r²SCAN+SOC single point with density of states (6 atoms, 243 k-points, 1,944-point k-mesh for the density of states): 23 s on 16 vCPUs (AMD EPYC).", "Together these used 37 vCPU-minutes."]}}